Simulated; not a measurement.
{"reaction": "[MoO(OH)₃(H₂O)] + NH₂OH ⇌ [MoO(NH₂OH)(OH)₃(H₂O)]", "what": "Exchange of hydroxide, oxide or water for NH₂OH, to give Mo(V) with 1 × hydroxylamine, at a net charge of 0", "ligand": {"name": "hydroxylamine", "as_a_neutral_molecule": "NH₂OH", "SMILES_without_its_movable_protons,_and_with_its_donors_numbered": "[NH2:1][O-:2]"}, "about": "An equilibrium in water at 25 °C and infinite dilution, of the sort that decides what wet etches, cleans and polishes dissolve and keep in solution. A complex here has one central atom, and is given in its lowest form found, with whatever number of bound waters that has. Ions and ligands are crossed to fill series, so many of these species would really precipitate, polymerise or react further, or form too slowly to be seen, and none of that is considered.", "series": ["Exchange of hydroxide, oxide or water for NH₂OH, to give M(V) with 1 × hydroxylamine, at a net charge of 0", "Exchange of hydroxide, oxide or water for L, with a charge of 0, to give Mo(V) with 1 × L, at a net charge of 0", "Exchange of hydroxide, oxide or water for NH₂OH, to give Mo(V) with n × hydroxylamine, at a net charge of 0", "Exchange of hydroxide, oxide or water for NH₂OH, to give Mo(V) with 1 × hydroxylamine, at a net charge of q"], "method": {"solvent": "There are two models of the water, both inside a continuum. The fuller one gives each solute 12 explicit outer waters, beyond any that are bound to its centre. The other has no outer waters. The continuum has no hydrogen bonds, and hydrates small or highly charged ions too weakly, so without outer waters a reaction that neutralises charge is often too favourable by many powers of ten.", "structures": "The learned potential OrbMol-v2, with a cheap continuum and corrections from DFT, searched the number of bound waters, the donors, the protons' places, the shape and the conformation. The lowest forms were then relaxed in B3LYP-D4 by PySCF, in C-PCM water with SMD's radii, with def2-SVP on H to F, def2-TZVP on heavier atoms (less the main groups' f functions), and diffuse functions on N, chalcogens and halogens. They were ranked by their free energy in ωB97M-V, the main method, less 8 kJ/mol for each bound water, which is our estimate of its gain from outer waters. The lowest was given outer waters, as were any close second and any likely form with one or two more bound waters, which may last only among outer ones. The lowest of those was then taken, by that method and the potential's vibrations, or by DFT's own where those were in doubt. It's used in every method. The model with no outer waters uses the form from which that cluster was begun, which needn't be its own lowest. Except under its clusters, a species is described below as it is with no outer waters.", "outer_waters": "The learned potential searched about 250 arrangements of the outer waters on that form, and B3LYP-D4 relaxed the whole of the likeliest cluster in which the solute keeps its protons and ligands. Its vibrations are from one-sided differences of DFT's forces, less the potential's estimate of their anharmonic error. A solute X has the chemical potential of X(H₂O)₁₂, less that of (H₂O)₁₂ at a twelfth of the liquid's concentration. One minimum so stands for the liquid's many arrangements. Bound waters may come off as it relaxes, which leaves more than 12 outer ones, and those further ones are subtracted at water's own chemical potential. The solute's conformation isn't searched again among the waters, so it may keep an inner hydrogen bond that they would really open. A free ligand, or an ion with only water's ligands, usually has the mean of two or three independent searches. Any CCSD(T) value with outer waters is ωB97M-V's, plus what CCSD(T) changes in the reaction without them, in which each proton is for this counted as H₃O⁺ less H₂O. There is none if a species has another form among the waters.", "free_energies": "All methods share the terms for nuclear motion: a rigid rotor with B3LYP-D4's unscaled harmonic vibrations, from differences of its forces, with Grimme's free-rotor entropy for modes under about 100 cm⁻¹. Small imaginary wavenumbers, which waters' nearly free turns often give, count as real. The terms include the spin's multiplicity and the symmetry number, which for a complex and its clusters is that of its donors on the nearest ideal polyhedron, halved if it's chiral and its ligand isn't. A linear complex has the whole molecule's, if that is larger. Other forms, conformers and orbital degeneracy aren't counted. Solutes are at 1 mol/L, and water is the pure liquid.", "stand_ins": "So it searched again, with a closed-shell element standing in for the centre, for the outer waters of [MoO(OH)₃(H₂O)], and for the outer waters of [MoO(NH₂OH)(OH)₃]. DFT relaxed both results with the real element, and the second was taken if it was clearly lower or a new form.", "energies": "Final energies are single points by PySCF, in the def2-TZVPD basis with density fitting, in SMD's continuum of water at 25 °C, with SMD18's radii for Br and I and at least 2 Å for each metal. Elements past Kr have def2's scalar-relativistic core potentials, and there is no other relativity, no spin–orbit coupling and no counterpoise correction. The second continuum is C-PCM, with 1.2 times the van der Waals radii (1.32 Å for H, and at least 2.4 Å for metals) and no surface tensions. The values in a vacuum are on the same structures. There most ions with two or more negative charges don't bind their last electrons, which only the basis holds in. Open shells are unrestricted. Several fillings of the centre's open shell were tried where its levels lie close.", "water": "With outer waters, a water molecule's chemical potential is the step from (H₂O)₁₂ to (H₂O)₁₃, by the means of about 16 searches of each. Without them, it's that of one molecule in the continuum, at 55.34 mol/L.", "properties": "Charges, spins and Wiberg's bond orders are of ωB97M-V's orbitals in SMD, in intrinsic atomic orbitals that are built on the free atoms' Hartree–Fock orbitals. The frontier levels are that calculation's too, where the lowest empty one is often a diffuse state, and the dipole is about the centre of mass.", "tests": "Of 464 species that were searched again with twice the starts, 13 came out over 14 kJ/mol lower with outer waters, which is 2.5 powers of ten in a constant, and 13 as much higher. The largest fall was 25 kJ/mol. Of 925 searches of outer waters on ions that had several, 1 ended over 25 kJ/mol above their middle one, or the lower of two. Such a stray is left out, but wouldn't be noticed in a complex with a ligand, which nearly always has only one. In 189 reactions with no outer waters, ωB97M-V/def2-QZVPPD was 2.9 kJ/mol from the main method on average (4.2% of their free energies' mean size). In 189 reactions with no outer waters, ωB97M-V by Psi4 was 0.9 kJ/mol from the main method on average (1.3% of their free energies' mean size).", "runs": "The runs below include those on rival forms, whose warnings needn't apply to the forms that are used."}, "results": [{"model": "with 12 outer waters", "equation": "[MoO(OH)₃(H₂O)] + NH₂OH ⇌ [MoO(NH₂OH)(OH)₃(H₂O)]", "known_error": "We found too few measured constants of this sort to check it. As a rough guide, this is the check of our binding constants. Against 553 binding constants that were measured, or follow from measured constants, ωB97M-V's values with 12 outer waters were 2.5 powers of ten off on average (50% of their mean size), with a mean error of +1.8.", "scatter": "Independent searches of one solute's outer waters scatter by about 6 kJ/mol, which here is a standard deviation of about 1.4 in the value.", "log₁₀ K of exchange": {"ωB97M-V": 4.2, "PBE0-D3(BJ)": 3.9, "r²SCAN-D4": 4.1}, "agreement": "The 3 methods agree in sign, and span 0.3, or 7% of ωB97M-V's value. They share the structures and the model of the water, whose errors aren't in that spread."}, {"model": "with no outer waters", "equation": "[MoO(OH)₃(H₂O)] + NH₂OH ⇌ [MoO(NH₂OH)(OH)₃] + H₂O", "known_error": "We found too few measured constants of this sort to check it. As a rough guide, this is the check of our binding constants. Against 553 binding constants that were measured, or follow from measured constants, ωB97M-V's values with no outer waters were 9.3 powers of ten off on average (185% of their mean size), with a mean error of +9.3.", "log₁₀ K of exchange": {"ωB97M-V": 5.8, "PBE0-D3(BJ)": 7.1, "r²SCAN-D4": 7.4, "LC-ωPBE-D3(BJ)": 6.8}, "agreement": "The 4 methods agree in sign, and span 1.6, or 28% of ωB97M-V's value. They share the structures and the model of the water, whose errors aren't in that spread.", "in_another_continuum": {"ωB97M-V in C-PCM": 6.5}}], "free_energy's_parts_kJ_per_mol": {"ωB97M-V energy in a vacuum": -20.0, "ωB97M-V SMD solvation": -34.1, "B3LYP-D4 nuclear motion, with spin and symmetry": 20.9, "total with no outer waters": -33.3, "ωB97M-V change to the model with outer waters": 9.2, "total with 12 outer waters": -24.1}, "species": [{"species": "[MoO(OH)₃(H₂O)]", "spin": "doublet", "spins_tried": ["doublet"], "ωB97M-V_⟨S²⟩": 0.755, "coordination_number": 5, "shape": "distorted trigonal bipyramidal", "opposite_each_other": ["H₂O and OH"], "bonds_to_the_centre": [{"donor": "O", "B3LYP-D4_lengths_Å": [1.694], "ωB97M-V_bond_orders": [1.79]}, {"donor": "OH", "B3LYP-D4_lengths_Å": [1.934, 1.94, 1.941], "ωB97M-V_bond_orders": [0.76, 0.72, 0.72]}, {"donor": "H₂O", "B3LYP-D4_lengths_Å": [2.186], "ωB97M-V_bond_orders": [0.29]}], "ωB97M-V_charges_e": {"Mo": 1.84, "OH, on average": -0.47, "O": -0.63, "H₂O": 0.2}, "ωB97M-V_spin_on_the_centre": 0.99, "most_positive_proton": {"on": "O", "ωB97M-V_charge_e": 0.447, "B3LYP-D4_bond_length_Å": 0.973}, "ωB97M-V_levels_eV": {"highest filled": -9.042, "lowest empty": 0.038}, "ωB97M-V_dipole_D": 5.9, "ωB97M-V_SMD_solvation_energy_kJ_per_mol": -112.2, "B3LYP-D4_zero_point_energy_kJ_per_mol": 178.0, "symmetry_number": 1, "searched": {"relaxations by the learned potential": 264, "constitutions ranked by DFT": 15, "forms that DFT began to relax": 6}, "other_forms": [{"form": "[MoO(OH)₃(H₂O)₂]", "spin": "doublet", "shape": "octahedral", "donors": {"O": 1, "OH": 3, "H₂O": 2}, "free_energy_above_it_with_no_outer_waters_kJ_per_mol": {"ωB97M-V": 12.3, "PBE0-D3(BJ)": 17.5, "r²SCAN-D4": 11.6, "LC-ωPBE-D3(BJ)": 15.5}}], "forms_compared_with_outer_waters": {"about": "Each is from its own search, and as DFT left it. Their free energies are by ωB97M-V and the learned potential's vibrations, and are unsure by about 10 kJ/mol. ", "forms": [{"form": "[MoO(OH)₃(H₂O)]", "spin": "doublet", "shape": "trigonal bipyramidal", "donors": {"OH": 3, "O": 1, "H₂O": 1}, "free_energy_kJ_per_mol": 0}, {"form": "[MoO(OH)₃(H₂O)₂]", "spin": "doublet", "shape": "octahedral", "donors": {"O": 1, "OH": 3, "H₂O": 2}, "free_energy_kJ_per_mol": 7}]}, "its_clusters_with_outer_waters": [{"hydrogen_bonds_given_to_the_outer_waters": 5, "hydrogen_bonds_taken_from_them": 6, "ωB97M-V_charge_on_them_e": 0.0, "B3LYP-D4_bonds_to_the_centre_Å": {"O": [1.686], "OH": [1.956, 1.964, 1.967], "H₂O": [2.107]}, "ωB97M-V_chemical_potential_less_that_with_no_outer_waters_kJ_per_mol": -11.5}, {"hydrogen_bonds_given_to_the_outer_waters": 5, "hydrogen_bonds_taken_from_them": 5, "ωB97M-V_charge_on_them_e": 0.06, "B3LYP-D4_bonds_to_the_centre_Å": {"O": [1.688], "OH": [1.952, 1.966, 1.971], "H₂O": [2.087]}, "ωB97M-V_chemical_potential_less_that_with_no_outer_waters_kJ_per_mol": -6.6}]}, {"species": "NH₂OH", "spin": "singlet", "the_ligands'_movable_protons_are_on": {"O on N": 1}, "most_positive_proton": {"on": "O", "ωB97M-V_charge_e": 0.421, "B3LYP-D4_bond_length_Å": 0.969}, "ωB97M-V_most_negative_donor's_charge_e": -0.55, "ωB97M-V_levels_eV": {"highest filled": -10.035, "lowest empty": 1.509}, "ωB97M-V_dipole_D": 0.78, "ωB97M-V_SMD_solvation_energy_kJ_per_mol": -21.9, "B3LYP-D4_zero_point_energy_kJ_per_mol": 104.1, "symmetry_number": 1, "searched": {"relaxations by the learned potential": 132, "constitutions ranked by DFT": 2, "forms that DFT began to relax": 3}, "its_clusters_with_outer_waters": [{"hydrogen_bonds_given_to_the_outer_waters": 2, "hydrogen_bonds_taken_from_them": 2, "ωB97M-V_charge_on_them_e": -0.06, "ωB97M-V_chemical_potential_less_that_with_no_outer_waters_kJ_per_mol": 6.5}, {"hydrogen_bonds_given_to_the_outer_waters": 2, "hydrogen_bonds_taken_from_them": 2, "ωB97M-V_charge_on_them_e": -0.05, "ωB97M-V_chemical_potential_less_that_with_no_outer_waters_kJ_per_mol": 9.8}, {"hydrogen_bonds_given_to_the_outer_waters": 1, "hydrogen_bonds_taken_from_them": 2, "ωB97M-V_charge_on_them_e": -0.06, "ωB97M-V_chemical_potential_less_that_with_no_outer_waters_kJ_per_mol": 15.2}]}, {"species": "[MoO(NH₂OH)(OH)₃]", "spin": "doublet", "spins_tried": ["doublet"], "ωB97M-V_⟨S²⟩": 0.755, "coordination_number": 5, "shape": "distorted square pyramidal", "bonds_to_the_centre": [{"donor": "O on N of NH₂OH", "B3LYP-D4_lengths_Å": [2.054], "ωB97M-V_bond_orders": [0.5]}, {"donor": "O", "B3LYP-D4_lengths_Å": [1.697], "ωB97M-V_bond_orders": [1.76]}, {"donor": "OH", "B3LYP-D4_lengths_Å": [1.953, 1.96, 1.97], "ωB97M-V_bond_orders": [0.7, 0.69, 0.65]}], "ωB97M-V_charges_e": {"Mo": 1.81, "NH₂OH": 0.3, "OH, on average": -0.49, "O": -0.66}, "ωB97M-V_spin_on_the_centre": 0.98, "the_ligands'_movable_protons_are_on": {"amine N": 1}, "most_positive_proton": {"on": "O", "ωB97M-V_charge_e": 0.402, "B3LYP-D4_bond_length_Å": 0.97}, "ωB97M-V_levels_eV": {"highest filled": -8.893, "lowest empty": 0.126}, "ωB97M-V_dipole_D": 12.09, "ωB97M-V_SMD_solvation_energy_kJ_per_mol": -137.4, "B3LYP-D4_zero_point_energy_kJ_per_mol": 227.7, "symmetry_number": 1, "searched": {"relaxations by the learned potential": 176, "constitutions ranked by DFT": 23, "forms that DFT began to relax": 9}, "B3LYP-D4_harmonic_wavenumbers_cm⁻¹": "79 118 182 210 223 244 250 262 291 299 333 341 377 451 552 574 612 757 782 808 958 1044 1193 1219 1482 1564 1579 3120 3404 3466 3758 3760 3775", "B3LYP-D4_atoms_Å": "Mo 0.000 0.000 0.000; N 2.080 -1.229 1.767; O 1.619 -1.179 0.455; H 1.320 -0.872 2.396; H 2.315 -2.201 2.017; O -0.162 -1.241 -1.508; O 0.613 1.493 -0.524; O -1.949 0.110 -0.066; O -0.201 -0.023 1.960; H 2.923 -0.646 1.881; H 0.643 -1.750 -1.699; H -2.333 -0.181 -0.909; H -1.092 0.109 2.321", "forms_compared_with_outer_waters": {"about": "Each is from its own search, and as DFT left it. Their free energies are by ωB97M-V and B3LYP-D4's vibrations, since the learned potential's were in doubt here.", "forms": [{"form": "[MoO(NH₂OH)(OH)₃(H₂O)]", "spin": "doublet", "shape": "octahedral", "donors": {"O on N of NH₂OH": 1, "OH": 3, "O": 1, "H₂O": 1}, "the_ligands'_movable_protons_are_on": {"amine N": 1}, "free_energy_kJ_per_mol": 0}, {"form": "[MoO(NH₂OH)(OH)₃]", "spin": "doublet", "shape": "square pyramidal", "donors": {"O on N of NH₂OH": 1, "OH": 3, "O": 1}, "the_ligands'_movable_protons_are_on": {"amine N": 1}, "free_energy_kJ_per_mol": 5}]}, "its_clusters_with_outer_waters": [{"its_form_in_this_cluster": {"form": "[MoO(NH₂OH)(OH)₃(H₂O)]", "spin": "doublet", "shape": "octahedral", "donors": {"O on N of NH₂OH": 1, "OH": 3, "O": 1, "H₂O": 1}, "the_ligands'_movable_protons_are_on": {"amine N": 1}}, "hydrogen_bonds_given_to_the_outer_waters": 5, "hydrogen_bonds_taken_from_them": 6, "ωB97M-V_charge_on_them_e": -0.09, "B3LYP-D4_bonds_to_the_centre_Å": {"O on N of NH₂OH": [2.043], "O": [1.697], "OH": [1.966, 1.987, 1.989], "H₂O": [2.599]}, "ωB97M-V_chemical_potential_less_that_with_no_outer_waters_kJ_per_mol": 1.5}], "the_first_cluster's_B3LYP-D4_atoms_Å": "Mo 0.000 0.000 0.000; N 1.587 -1.011 2.342; O 1.388 -1.147 0.965; H 1.002 -0.214 2.666; H 1.252 -1.887 2.804; O -0.140 -1.493 -1.303; O 0.988 1.145 -0.768; O -1.818 0.518 -0.539; O -0.298 0.823 1.787; H 2.602 -0.820 2.511; H 0.570 -2.153 -1.255; H -2.205 0.014 -1.272; H -1.177 0.720 2.213; O -1.428 -1.753 1.282; H -2.028 -1.244 1.875; H -1.990 -2.188 0.604; O -2.519 -2.749 -1.066; H -1.639 -2.354 -1.303; H -2.423 -3.700 -1.220; O -3.373 2.329 0.752; H -2.819 1.657 0.281; H -3.143 2.212 1.685; O 3.326 1.887 0.848; H 2.702 2.256 1.521; H 2.726 1.574 0.145; O 1.536 -5.200 1.596; H 1.028 -5.789 1.020; H 2.013 -4.580 0.982; O 1.390 2.764 2.601; H 0.719 2.073 2.356; H 1.589 2.602 3.535; O 2.725 -3.343 0.018; H 2.216 -2.555 0.321; H 3.657 -3.116 0.247; O -2.644 -0.033 3.021; H -3.562 0.268 2.954; H -2.513 -0.333 3.959; O 5.252 -2.423 0.725; H 5.736 -2.984 1.350; H 4.969 -1.638 1.253; O -1.259 -3.471 5.291; H -0.644 -3.735 5.992; H -0.722 -3.480 4.456; O 0.102 -3.301 2.956; H -0.511 -2.874 2.309; H 0.542 -4.045 2.474; O -2.190 -0.917 5.537; H -1.502 -0.389 5.969; H -1.818 -1.836 5.487; O 4.282 -0.272 2.157; H 4.819 0.043 2.901; H 4.015 0.545 1.651"}], "run_times": ["a search by a learned potential (OrbMol-v2, with a cheap continuum), with single points by B3LYP-D4 in C-PCM water in PySCF, 3 runs (3 to 14 atoms): 18 to 127 s each on 8 vCPUs (AMD EPYC).", "relaxation of the likeliest forms by B3LYP-D4 in C-PCM water, in PySCF, 2 runs (14 to 16 atoms): 350 to 551 s each on 8 vCPUs (AMD EPYC, Intel Xeon).", "a search by a learned potential (OrbMol-v2, with a cheap continuum), with single points and forces by B3LYP-D4 in C-PCM water in PySCF, 2 runs (14 to 16 atoms): 196 to 757 s each on 8 vCPUs (AMD EPYC).", "relaxation of the likeliest forms by B3LYP-D4 in C-PCM water, in PySCF, 2 runs (3 to 5 atoms): 17 to 33 s each on 4 vCPUs (AMD EPYC).", "vibrations by B3LYP-D4 in C-PCM water, in PySCF, 3 runs (3 to 11 atoms): 5 to 342 s each on 4 vCPUs (AMD EPYC).", "def2-TZVPD single points in PySCF, in four functionals in SMD water, and in ωB97M-V also in C-PCM and a vacuum, 11 runs (3 to 14 atoms): 11 to 793 s each on 4 vCPUs (AMD EPYC).", "vibrations by B3LYP-D4 in C-PCM water, in PySCF, 2 runs (13 to 14 atoms): 190 to 214 s each on 16 vCPUs (AMD EPYC).", "a search of outer waters by a learned potential (OrbMol-v2, with a cheap continuum), 9 runs (41 to 52 atoms): 547 to 1,144 s each on 32 vCPUs (AMD EPYC, Intel Xeon).", "relaxation with outer waters by B3LYP-D4 in C-PCM water, in PySCF, 15 runs (41 to 52 atoms): 406 to 2,050 s each on 16 vCPUs (AMD EPYC, Intel Xeon).", "a search of outer waters by a learned potential (OrbMol-v2, with a cheap continuum), with a closed-shell stand-in for the centre, 6 runs (47 to 52 atoms): 567 to 1,723 s each on 32 vCPUs (AMD EPYC, Intel Xeon).", "def2-TZVPD single points in PySCF, in three functionals in SMD water, 6 runs (47 to 52 atoms): 936 to 1,577 s each on 16 vCPUs (AMD EPYC, Intel Xeon).", "vibrations with outer waters by B3LYP-D4 in C-PCM water, in PySCF, 13 runs (41 to 52 atoms): 809 to 2,121 s each on 32 vCPUs (AMD EPYC, Intel Xeon).", "def2-TZVPD single points in PySCF, in three functionals in SMD water, 3 runs (41 atoms): 702 to 901 s each on 8 vCPUs (AMD EPYC, Intel Xeon).", "a search for forms with more bound waters by a learned potential (OrbMol-v2, with a cheap continuum), with single points by B3LYP-D4 in C-PCM water in PySCF (16 atoms): 54 s on 8 vCPUs (Intel Xeon)."]}